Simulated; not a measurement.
{"formula": "GdOCl", "space_group": "P4/nmm", "property": "lattice thermal conductivity", "of": {"temperature_K": 600}, "method": {"name": "the phonons' Boltzmann equation with three-phonon, four-phonon and isotope scattering but none by spins, and wave-like tunnelling between branches, on forces from r²SCAN", "program": "The DFT code, phono3py 4.13 and FourPhonon 1.3, with our own scripts for the force constants", "known_error": "In our test of r²SCAN near 300 K on 7 crystals with such strongly damped phonons, it was typically a factor of 1.4 from the measured value, and mostly too low. None of those was a metal or a magnet, or held hydrogen."}, "notes": ["The crystal is taken as perfectly ordered, and any mixing of its elements on one kind of site, as in a solid solution, would usually lower the conductivity, and greatly if their masses differ widely.", "The conductivity is a mean over directions, for the perfect lattice as it is at 0 K, whether or not that survives to this temperature.", "The force constants were fitted to the forces in 54 randomly displaced supercells, with Born charges found by perturbation theory with PBEsol, on the crystal as relaxed in that.", "The forces are those of the antiferromagnetic state that was calculated, at 0 K. Heat that the spins carry is left out, and so is their scattering of phonons. That scattering would lower the lattice's part, above all where the spins are disordered. In our test at 300 K, MnF₂, MnO and MnTe, and NiO and Fe₂O₃ with a U, came out at 0.7 to 1.4 times their measured conductivities, but Cr₂O₃ at 3.4 times.", "The strongest bonds set the cubic forces' share, which says little of a loosely held atom.", "The carriers' medians are weighted by the heat that each mode carries, and that of the free path needn't be the product of the other two. These medians follow whichever modes still carry the heat, so more scattering can raise them.", "The carriers' speed along a direction is only its part that way, and the figures that name no direction are of the mean.", "Branches are counted from the lowest at each wavevector.", "The phonons' mesh has 2,025 wavevectors, and a listed mode's share of the heat is that of all its equivalent wavevectors together. The modes nearest Γ also stand for the longer waves that the mesh misses, so their shares, and those of the lowest frequencies, depend on the mesh. The four-phonon rates are sampled at random, so the lifetime and share of a mode that is scattered mostly that way can be far off.", "Tunnelling between branches is in the conductivity, and is left out of the shares of the heat and of the medians.", "The heat capacity and the diffusivity too are the vibrations' alone.", "Wavevectors q are in the reciprocal axes of the conventional cell.", "The remaining notes are on the crystal's structure and ground state.", "The gap in r²SCAN is typically 20 to 30% too narrow, by our tests.", "r²SCAN can choose the wrong magnetic order, or give one to a crystal that really has none."], "caution": "Some of these results are doubtful; see the notes after them.", "values": {"conductivity_W_per_m_K": 2.7, "conductivity_by_axis_W_per_m_K": {"a": 3.6, "b": 3.6, "c": 0.77}, "isotopically_pure_conductivity_W_per_m_K": 2.7, "conductivity_in_100_nm_grains_W_per_m_K": 2.4, "conductivity_by_axis_within_one_100_nm_grain_W_per_m_K": {"a": 3.2, "b": 3.2, "c": 0.68}, "frequency_below_which_heat_is_carried_in_100_nm_grains_cm-1": {"50%": 102, "90%": 425}, "percent_of_heat_by_the_lowest_three_branches_in_100_nm_grains": 51, "lattice_thermal_diffusivity_mm2_per_s": 1.2, "isochoric_heat_capacity_MJ_per_m3_K": 2.29, "heat_carriers": {"median_free_path_nm": 4.0, "median_speed_km_per_s": 2.5, "median_lifetime_ps": 1.8, "percent_of_heat_capacity_that_carries_half_the_heat": 6.3}, "heat_carriers_along_the_best_direction": {"median_speed_km_per_s": 2.2, "median_lifetime_ps": 1.7, "percent_of_heat_capacity_that_carries_half_the_heat": 3.9}, "heat_carriers_along_the_worst_direction": {"median_speed_km_per_s": 1.2, "median_lifetime_ps": 2.7, "percent_of_heat_capacity_that_carries_half_the_heat": 0.68}, "frequency_below_which_heat_is_carried_cm-1": {"50%": 87, "90%": 421}, "percent_of_heat_by_frequency_cm-1": {"0 to 50": 26, "50 to 100": 29, "100 to 150": 11, "150 to 200": 8, "200 to 250": 0, "250 to 300": 0, "300 to 350": 2, "350 to 400": 9, "400 to 450": 10, "450 to 500": 2, "over 500": 3}, "percent_of_heat_by_branch": {"1": 15, "2": 22, "3": 18, "4": 1, "5": 2, "6": 2, "7 to 18": 39}, "modes_that_carry_the_most_heat": [{"branch": 3, "at": "q = (1/15, 0, 0)", "equivalent_wavevectors": 4, "frequency_cm-1": 28, "speed_km_per_s": 4.8, "lifetime_ps": 25, "percent_of_heat": 3.5}, {"branch": 2, "at": "q = (1/15, 1/15, 0)", "equivalent_wavevectors": 4, "frequency_cm-1": 23, "speed_km_per_s": 2.9, "lifetime_ps": 49, "percent_of_heat": 2.1}, {"branch": 2, "at": "q = (1/15, 0, 0)", "equivalent_wavevectors": 4, "frequency_cm-1": 18, "speed_km_per_s": 3.1, "lifetime_ps": 23, "percent_of_heat": 1.3}, {"branch": 3, "at": "q = (1/15, 0, 1/9)", "equivalent_wavevectors": 8, "frequency_cm-1": 34, "speed_km_per_s": 4.3, "lifetime_ps": 6.7, "percent_of_heat": 1.3}, {"branch": 2, "at": "q = (1/15, 1/15, 1/9)", "equivalent_wavevectors": 8, "frequency_cm-1": 26, "speed_km_per_s": 2.7, "lifetime_ps": 16, "percent_of_heat": 1.1}, {"branch": 2, "at": "q = (2/15, 1/15, 1/9)", "equivalent_wavevectors": 16, "frequency_cm-1": 39, "speed_km_per_s": 2.8, "lifetime_ps": 8.0, "percent_of_heat": 0.9}, {"branch": 2, "at": "q = (1/15, 0, 1/9)", "equivalent_wavevectors": 8, "frequency_cm-1": 21, "speed_km_per_s": 2.8, "lifetime_ps": 12, "percent_of_heat": 0.9}, {"branch": 3, "at": "q = (1/15, 1/15, 1/9)", "equivalent_wavevectors": 8, "frequency_cm-1": 44, "speed_km_per_s": 4.4, "lifetime_ps": 5.2, "percent_of_heat": 0.9}], "heat_capacity_weighted_anharmonic_linewidth_percent_of_frequency": 5.2, "cubic_forces_at_classical_thermal_displacements_percent_of_harmonic": 18, "four_phonon_percent_of_heat_carrying_phonons_scattering": 16, "tunnelling_percent_of_conductivity": 8}, "structure": {"origin_choice": 2, "cell": {"a": 3.935, "c": 6.759}, "sites": [["Gd", "2c", 0.25, 0.25, 0.1703], ["O", "2a", 0.75, 0.25, 0], ["Cl", "2c", 0.25, 0.25, 0.6303]], "relaxed_in": "r²SCAN", "starting_structure": "a calculated one from the Materials Project"}, "ground_state": {"method": "r²SCAN", "program": "dft", "energy_above_hull_meV_per_atom": 0, "magnetic_order": "antiferromagnetic"}, "notes_on_the_results": {"notes": ["The conductivity would be 20% higher without four-phonon scattering, and 2% lower in the relaxation-time approximation.", "Our own correction for the longest sound waves, which phono3py's mesh samples poorly, gives 5% of the conductivity.", "The grains' walls are taken to scatter every phonon. The conductivity in grains includes 0.22 W/(m K) of tunnelling, which was calculated again with the walls' scattering added to the modes' widths. The values by axis within one grain include tunnelling.", "Tunnelling isn't calculated again for the mean values without four-phonon scattering and with one isotope of each element, but is held at 0.22 W/(m K).", "By the fitted force constants, the lowest optical mode at Γ is 103 cm⁻¹, moving the atoms mostly perpendicular to c, with 82% of its kinetic energy on Cl and 17% on Gd; and the lowest mode of the waves that double the cell, at Z, is 38 cm⁻¹, moving the atoms mostly perpendicular to c, with 91% of its kinetic energy on Gd. Under 40 cm⁻¹ the fit can be off by tens of cm⁻¹, and can hide a weak instability. A mode can be low because its atoms are heavy, so these shares needn't show which atom is held most loosely.", "At 600 K its phonons are strongly damped. Heat then also shifts their frequencies, which is left out, and can change the value by a third or more.", "A separate calculation of its harmonic spectrum, by frozen waves, found no imaginary mode at its own wavevectors."]}, "run_times": {"this_property": ["Drawing of randomly displaced supercells: 1 s on 4 vCPUs (Intel Xeon).", "r²SCAN single point, 58 runs (spin-polarised): from 12 s (36 atoms, 6 k-points) to 51 s (60 atoms, 2×2×2 k-mesh) on 16 vCPUs (AMD EPYC), summing to 20 min.", "PBEsol single point, 2 runs (12 atoms, spin-polarised): 9 s (50 k-points) and 14 s (196 k-points) on 4 vCPUs (AMD EPYC).", "PBEsol relaxation (12 atoms, 50 k-points, spin-polarised, 7 steps): 17 s on 4 vCPUs (AMD EPYC).", "PBEsol single point with band energies, 2 runs (12 atoms, 196 k-points, spin-polarised): 14 s (bands at 10 k-points) and 24 s (bands at 40 k-points) on 4 vCPUs (AMD EPYC).", "PBEsol DFPT permittivity and Born charges with their ground state (12 atoms, 50 k-points, further k-points of its own for the field's response, spin-polarised): 16 s on 16 vCPUs (AMD EPYC).", "phono3py and FourPhonon, phonon Boltzmann transport with three-phonon scattering and randomly sampled four-phonon processes, after a fit of force constants to given forces (6 atoms, 2,025 three-phonon q-points): 3.1 min on 16 vCPUs (Intel Xeon).", "Together these used 6.2 vCPU-hours."]}}